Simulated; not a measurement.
{"formula": "YCu3Au2", "space_group": "P6/mmm", "property": "electric field gradients and quadrupole couplings", "method": {"name": "r²SCAN", "program": "dft", "known_error": "These runs use's own PAW data, which differ from the ground state's."}, "notes": ["The gradients are for atoms at rest. Vzz is the tensor's principal value of largest size. A coupling is the size of eQVzz/h, for the isotope's tabulated quadrupole moment Q (Stone, IAEA, INDC(NDS)-0833, 2021).", "Spin–orbit coupling is left out, which can move the gradients at and beside Au. In our tests it moved some heavy elements' by next to nothing, and Bi's in Bi₂Se₃ by over half."], "caution": "Some of these results are doubtful; see the notes after them.", "structure": {"cell": {"a": 5.188, "c": 4.325}, "sites": [["Y", "1a", 0, 0, 0], ["Cu", "3g", 0.5, 0, 0.5], ["Au", "2c", "1/3", "2/3", 0]], "relaxed_in": "r²SCAN", "starting_structure": "a calculated one from the Alexandria database"}, "values": {"sites": {"Y": {"Vzz_1e21_V_per_m2": 12.5, "asymmetry": 0.0}, "Cu": {"Vzz_1e21_V_per_m2": 5.55, "asymmetry": 0.22, "isotope": "63Cu", "quadrupole_coupling_size_MHz": 29.5, "highest_NQR_line_MHz": 14.9}, "Au": {"Vzz_1e21_V_per_m2": -14.2, "asymmetry": 0.0, "Vzz_axis": "along c", "isotope": "197Au", "quadrupole_coupling_size_MHz": 187, "highest_NQR_line_MHz": 93.6}}}, "ground_state": {"method": "r²SCAN", "program": "dft", "energy_above_hull_meV_per_atom": 84, "magnetic_order": "none"}, "notes_on_the_results": {"notes": ["By Löwdin's projections in the DFT code, Au's d orbitals hold 9.65 electrons, and dxy + dx²−y² − (dxz + dyz)/2 − dz² is 0.00, with z along the axis of Vzz. These counts move charge from anions to cations, so they compare only between sites with like neighbours, and to about 0.03 electron. A positive imbalance makes Vzz more positive, but uneven p orbitals, which aren't counted, often outweigh it.", "The gradient at Au is less sure than the known error says. Those of linear gold(I) were 11 to 38% too small, and those of square-planar gold(III) up to 1.9 mm/s off, most of all where the measured one is near zero.", "At Y and Cu, a coarser mesh of k-points may change the gradient by up to a quarter, or by 0.04 × 10²¹ V/m² where it is small."]}, "run_times": {"this_property": ["r²SCAN single point with electric field gradients (6 atoms, 4,864 k-points): 69 s on 4 vCPUs (Intel Xeon).", "r²SCAN single point with electric field gradients on a coarser k-mesh as a check (6 atoms, 2,160 k-points): 28 s on 4 vCPUs (Intel Xeon).", "r²SCAN single point (6 atoms, 1,200 k-points): 19 s on 4 vCPUs (AMD EPYC).", "Together these used 7.7 vCPU-minutes."]}}